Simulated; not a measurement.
{"formula": "C5H4BaN2O5", "space_group": "P-1", "property": "band gap under pressure", "method": {"name": "r²SCAN+rVV10, from cells of slightly less and more volume with the shape and atoms relaxed, at 0 K", "program": "dft", "known_error": "In our tests of r²SCAN on nine mostly stiff crystals without moments, the gap's dE/d ln V was on average 1.0 eV from the measured one and its dE/dP 7 meV per GPa, though a soft crystal's error per GPa can be many times that."}, "notes": ["The remaining notes are on the crystal's structure and ground state.", "The gap in r²SCAN+rVV10 is typically 20 to 30% too narrow, by our tests."], "caution": "Some of these results are doubtful; see the notes after them.", "values": {"gap_slope_with_pressure_meV_per_GPa": null, "gap_slope_with_log_volume_eV": null, "least_direct_gap_slope_with_log_volume_eV": null, "hydrostatic_bulk_modulus_GPa": null}, "structure": {"cell": {"a": 6.972, "b": 9.753, "c": 11.356, "alpha": 75.06, "beta": 74.82, "gamma": 86.28}, "sites": [["Ba", "2i", 0.1177, 0.3195, 0.1549], ["Ba", "2i", 0.3838, 0.5575, 0.3526], ["C", "2i", 0.0509, 0.2573, 0.4933], ["C", "2i", 0.1525, 0.6711, 0.0816], ["C", "2i", 0.1665, 0.1268, 0.4859], ["C", "2i", 0.1809, 0.0125, 0.5862], ["C", "2i", 0.1907, 0.8257, 0.0502], ["C", "2i", 0.2653, 0.9218, 0.9363], ["C", "2i", 0.2773, 0.0503, 0.9679], ["C", "2i", 0.2928, 0.9133, 0.5307], ["C", "2i", 0.3488, 0.7695, 0.5928], ["C", "2i", 0.3604, 0.1871, 0.881], ["O", "2i", 0.0612, 0.7368, 0.4013], ["O", "2i", 0.0698, 0.3562, 0.3933], ["O", "2i", 0.1344, 0.6168, 0.9957], ["O", "2i", 0.1421, 0.6018, 0.1931], ["O", "2i", 0.2288, 0.4485, 0.617], ["O", "2i", 0.2746, 0.7312, 0.711], ["O", "2i", 0.3466, 0.2965, 0.9231], ["O", "2i", 0.4428, 0.1847, 0.7685], ["O", "2i", 0.4604, 0.6966, 0.5267], ["O", "2i", 0.4808, 0.4168, 0.1555], ["N", "2i", 0.1625, 0.8983, 0.1406], ["N", "2i", 0.2119, 0.035, 0.0931], ["N", "2i", 0.2644, 0.1012, 0.3745], ["N", "2i", 0.3392, 0.9714, 0.4044], ["H", "2i", 0.117, 0.8554, 0.2361], ["H", "2i", 0.1209, 0.0026, 0.6856], ["H", "2i", 0.1221, 0.5195, 0.6225], ["H", "2i", 0.1558, 0.3599, 0.6489], ["H", "2i", 0.3092, 0.9, 0.8446], ["H", "2i", 0.4229, 0.9257, 0.3354], ["H", "2i", 0.449, 0.4976, 0.898], ["H", "2i", 0.4161, 0.6433, 0.8116]], "relaxed_in": "r²SCAN+rVV10", "starting_structure": "a measured one from the Crystallography Open Database"}, "ground_state": {"method": "r²SCAN+rVV10", "program": "dft", "energy_above_hull_meV_per_atom": 152, "band_gap_eV": 3.99, "magnetic_order": "none"}, "notes_on_the_results": {"notes": ["Under pressure the structure rearranges, with atoms moving by up to 0.80 Å, so the numbers that follow may be far off, and don't count as results. With 2% less and more volume (steps of 0.02 in ln V), and the shape and atoms relaxed, the pressure changes by +0.52 and −0.83 GPa, which is a bulk modulus of 33.7 GPa. Each 1% of volume changes a by 0.88%, b by −0.02% and c by 0.22%, and the angles too. The r²SCAN+rVV10 gap changes by −104 meV when squeezed and by +43 meV when stretched. Those make no single slope. The squeezed side alone gives a dE/d ln V of 5.20 eV and the stretched side 2.16, and neither counts as a result. The least direct gap changes by −107 meV when squeezed and by +52 meV when stretched. Those make no single slope. The squeezed side alone gives a dE/d ln V of 5.37 eV and the stretched side 2.59, and neither counts as a result.", "Its elastic constants didn't settle whether the structure is mechanically stable, and these results are for it with its symmetry kept."]}, "run_times": {"this_property": ["r²SCAN+rVV10 relaxation in a fixed cell, 11 runs (68 atoms, 60 k-points): from 51 s (4 steps) to 5.6 min (9 steps) on 16 vCPUs, summing to 25 min.", "r²SCAN+rVV10 single point with band energies, 3 runs (68 atoms, 18 k-points): from 29 s (bands at 52 k-points) to 42 s (bands at 66 k-points) on 16 vCPUs (AMD EPYC), summing to 1.7 min.", "Together these used 7.2 vCPU-hours."]}}